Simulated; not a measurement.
{"formula": "MnNi6Zn", "space_group": "P-6m2", "property": "magnetic moments under pressure", "method": {"name": "r²SCAN, from cells of slightly less and more volume with the shape and atoms relaxed, at 0 K", "program": "dft", "known_error": "In our tests of r²SCAN on three strongly magnetic metals, the net moment's fall with pressure was within 12% of the measured one in two of them, but three times too small in YFe₂, and in 29 crystals whose d ln m/d ln V was 1 or more, another meta-GGA found no magnetic order in half, and typically differed by a factor of two in the rest."}, "notes": ["The remaining notes are on the crystal's structure and ground state.", "r²SCAN can give a metal moments that are too large, or that the real one lacks, and can choose the wrong order."], "caution": "The crystal's structure or ground state is in some doubt; see the notes after the results.", "structure": {"cell": {"a": 5.028, "c": 4.072}, "sites": [["Mn", "1a", 0, 0, 0], ["Ni", "3j", 0.502, 0.498, 0], ["Ni", "3k", 0.8295, 0.1705, 0.5], ["Zn", "1d", "1/3", "2/3", 0.5]], "relaxed_in": "r²SCAN", "starting_structure": "a calculated one from the Alexandria database"}, "values": {"log_moment_slope_with_log_volume": 0.79, "hydrostatic_bulk_modulus_GPa": 184}, "ground_state": {"method": "r²SCAN", "program": "dft", "energy_above_hull_meV_per_atom": 41, "magnetic_order": "ferromagnetic"}, "notes_on_the_results": {"notes": ["With 2% less and more volume (steps of 0.02 in ln V), and the shape and atoms relaxed, in the same magnetic order, the pressure changes by +3.84 and −3.52 GPa, which is a bulk modulus of 184 GPa. Each 1% of volume changes a by 0.35% and c by 0.31%.", "The integral of the spin density's size, which is 1.05 μB per atom, changes by −1.69% when squeezed and by +1.46% when stretched, so d ln m/d ln V is 0.79. The net moment changes by −0.111 and +0.091 μB per formula unit.", "The remaining notes are on the crystal's structure and ground state.", "Another structure of this formula, one from Alexandria in space group P4/mmm, lies 27 meV per atom below the crystal."]}, "run_times": {"this_property": ["r²SCAN relaxation in a fixed cell, 5 runs (8 atoms, 1,200 k-points, spin-polarised): from 14 s to 19 s (both of those: 3 steps) on 16 vCPUs (AMD EPYC), summing to 80 s."]}}